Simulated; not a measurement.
{"formula": "Sr6Ca2Mn3Fe5O24", "space_group": "P2", "property": "electric field gradients and quadrupole couplings", "method": {"name": "r²SCAN+U (U = 1.7 eV on Mn and 2.5 eV on Fe)", "program": "dft", "known_error": "In our tests on 74 crystals, none a known magnet or with a U, 83 quadrupole couplings lay typically 10% from the measured ones, but small ones can be far off, and in four salts with nearly degenerate d orbitals Fe's Mössbauer splittings were mostly 1.6 to 3 times too large."}, "notes": ["The gradients are for atoms at rest. Vzz is the tensor's principal value of largest size. A coupling is the size of eQVzz/h, for the isotope's tabulated quadrupole moment Q (Stone, IAEA, INDC(NDS)-0833, 2021). A site's number counts its element's sites in the structure's order.", "The gradients are those of the magnetic state, whose order, uneven filling of the orbitals or slight distortion can give a site a gradient or an asymmetry that the structure's symmetry forbids. Where it makes a site's atoms differ, the largest is given. An NQR line leaves out the hyperfine field of that order, which would split it.", "The remaining notes are on the crystal's structure and ground state.", "r²SCAN+U can choose the wrong magnetic order, or give one to a crystal that really has none."], "caution": "Some of these results are doubtful; see the notes after them.", "values": {"sites": {"Sr1": {"Vzz_1e21_V_per_m2": -1.79, "asymmetry": 0.1, "isotope": "87Sr", "quadrupole_coupling_size_MHz": 13.2, "highest_NQR_line_MHz": 2.2}, "Sr2": {"Vzz_1e21_V_per_m2": -1.1, "asymmetry": 0.29, "isotope": "87Sr", "quadrupole_coupling_size_MHz": 8.08, "highest_NQR_line_MHz": 1.34}, "Sr3": {"Vzz_1e21_V_per_m2": -1.2, "asymmetry": 0.31, "isotope": "87Sr", "quadrupole_coupling_size_MHz": 8.84, "highest_NQR_line_MHz": 1.46}, "Ca": {"Vzz_1e21_V_per_m2": -1.06, "asymmetry": 0.06, "isotope": "43Ca", "quadrupole_coupling_size_MHz": 1.04, "highest_NQR_line_MHz": 0.224}, "Mn1": {"Vzz_1e21_V_per_m2": 2.38, "asymmetry": 0.46, "Vzz_axis": "along b (towards a neighbouring O)", "isotope": "55Mn", "quadrupole_coupling_size_MHz": 19.0, "highest_NQR_line_MHz": 5.49}, "Mn2": {"Vzz_1e21_V_per_m2": -1.48, "asymmetry": 0.36, "Vzz_axis": "towards a neighbouring O", "isotope": "55Mn", "quadrupole_coupling_size_MHz": 11.8, "highest_NQR_line_MHz": 3.46}, "Mn3": {"Vzz_1e21_V_per_m2": 2.03, "asymmetry": 0.36, "Vzz_axis": "along a (towards a neighbouring O)", "isotope": "55Mn", "quadrupole_coupling_size_MHz": 16.2, "highest_NQR_line_MHz": 4.73}, "Fe1": {"Vzz_1e21_V_per_m2": null}, "Fe2": {"Vzz_1e21_V_per_m2": null}, "Fe3": {"Vzz_1e21_V_per_m2": 1.61, "asymmetry": 0.33}, "Fe4": {"Vzz_1e21_V_per_m2": null}, "Fe5": {"Vzz_1e21_V_per_m2": null}, "O1": {"Vzz_1e21_V_per_m2": 11.7, "asymmetry": 0.09, "isotope": "17O", "quadrupole_coupling_size_MHz": 7.27, "highest_NQR_line_MHz": 2.18}, "O2": {"Vzz_1e21_V_per_m2": 11.7, "asymmetry": 0.03, "isotope": "17O", "quadrupole_coupling_size_MHz": 7.26, "highest_NQR_line_MHz": 2.18}, "O3": {"Vzz_1e21_V_per_m2": 12.9, "asymmetry": 0.02, "isotope": "17O", "quadrupole_coupling_size_MHz": 7.97, "highest_NQR_line_MHz": 2.39}, "O4": {"Vzz_1e21_V_per_m2": 13.4, "asymmetry": 0.07, "isotope": "17O", "quadrupole_coupling_size_MHz": 8.28, "highest_NQR_line_MHz": 2.48}, "O5": {"Vzz_1e21_V_per_m2": 12.1, "asymmetry": 0.1, "isotope": "17O", "quadrupole_coupling_size_MHz": 7.52, "highest_NQR_line_MHz": 2.25}, "O6": {"Vzz_1e21_V_per_m2": 12.1, "asymmetry": 0.06, "isotope": "17O", "quadrupole_coupling_size_MHz": 7.48, "highest_NQR_line_MHz": 2.24}, "O7": {"Vzz_1e21_V_per_m2": 13.3, "asymmetry": 0.01, "isotope": "17O", "quadrupole_coupling_size_MHz": 8.26, "highest_NQR_line_MHz": 2.48}, "O8": {"Vzz_1e21_V_per_m2": 13.7, "asymmetry": 0.06, "isotope": "17O", "quadrupole_coupling_size_MHz": 8.5, "highest_NQR_line_MHz": 2.55}, "O9": {"Vzz_1e21_V_per_m2": 11.9, "asymmetry": 0.12, "isotope": "17O", "quadrupole_coupling_size_MHz": 7.38, "highest_NQR_line_MHz": 2.21}, "O10": {"Vzz_1e21_V_per_m2": 11.6, "asymmetry": 0.05, "isotope": "17O", "quadrupole_coupling_size_MHz": 7.2, "highest_NQR_line_MHz": 2.16}, "O11": {"Vzz_1e21_V_per_m2": 11.9, "asymmetry": 0.1, "isotope": "17O", "quadrupole_coupling_size_MHz": 7.39, "highest_NQR_line_MHz": 2.21}, "O12": {"Vzz_1e21_V_per_m2": 11.3, "asymmetry": 0.11, "isotope": "17O", "quadrupole_coupling_size_MHz": 7.01, "highest_NQR_line_MHz": 2.1}, "O13": {"Vzz_1e21_V_per_m2": 12.8, "asymmetry": 0.07, "isotope": "17O", "quadrupole_coupling_size_MHz": 7.93, "highest_NQR_line_MHz": 2.38}, "O14": {"Vzz_1e21_V_per_m2": 13.2, "asymmetry": 0.03, "isotope": "17O", "quadrupole_coupling_size_MHz": 8.18, "highest_NQR_line_MHz": 2.45}, "O15": {"Vzz_1e21_V_per_m2": 13.1, "asymmetry": 0.07, "isotope": "17O", "quadrupole_coupling_size_MHz": 8.09, "highest_NQR_line_MHz": 2.43}, "O16": {"Vzz_1e21_V_per_m2": 12.2, "asymmetry": 0.04, "isotope": "17O", "quadrupole_coupling_size_MHz": 7.53, "highest_NQR_line_MHz": 2.26}}}, "structure": {"cell": {"a": 7.611, "b": 7.659, "c": 7.637, "beta": 90.01}, "sites": [["Sr", "2e", 0.2498, 0, 0.2486], ["Sr", "2e", 0.25, 0.0002, 0.7518], ["Sr", "2e", 0.25, 0.5002, 0.7514], ["Ca", "2e", 0.2494, 0.5004, 0.2457], ["Mn", "1a", 0, 0.2519, 0], ["Mn", "1a", 0, 0.7484, 0], ["Mn", "1c", 0.5, 0.7486, 0], ["Fe", "1b", 0, 0.2517, 0.5], ["Fe", "1b", 0, 0.7481, 0.5], ["Fe", "1c", 0.5, 0.2518, 0], ["Fe", "1d", 0.5, 0.2519, 0.5], ["Fe", "1d", 0.5, 0.7481, 0.5], ["O", "1a", 0, 0.5007, 0], ["O", "1a", 0, 0.9997, 0], ["O", "1b", 0, 0.0013, 0.5], ["O", "1b", 0, 0.499, 0.5], ["O", "1c", 0.5, 0.5015, 0], ["O", "1c", 0.5, 0.9988, 0], ["O", "1d", 0.5, 0.0017, 0.5], ["O", "1d", 0.5, 0.4986, 0.5], ["O", "2e", 0.0255, 0.2573, 0.2486], ["O", "2e", -0.0229, 0.7499, 0.2462], ["O", "2e", 0.2487, 0.2508, -0.0201], ["O", "2e", 0.2495, 0.7432, 0.027], ["O", "2e", 0.2504, 0.7432, 0.4744], ["O", "2e", 0.2526, 0.2501, 0.5218], ["O", "2e", 0.4751, 0.2571, 0.2527], ["O", "2e", 0.522, 0.75, 0.2487]], "relaxed_in": "r²SCAN+U (U = 1.7 eV on Mn and 2.5 eV on Fe)", "starting_structure": "a calculated one from the Materials Project"}, "ground_state": {"method": "r²SCAN+U", "program": "dft", "energy_above_hull_meV_per_atom": 30, "magnetic_order": "ferrimagnetic", "kind_of_order_is_decided_in_this_method": false}, "notes_on_the_results": {"notes": ["In 10²¹ V/m², Vzz comes out as −0.78 (asymmetry 0.41) at Fe1, +0.49 (asymmetry 0.40) at Fe2, +0.57 (asymmetry 0.20) at Fe4 and +0.87 (asymmetry 0.98) at Fe5. That isn't given as a value, since it changes much with the k-points.", "By Löwdin's projections, Mn1's d orbitals hold 4.99 electrons, and dxy + dx²−y² − (dxz + dyz)/2 − dz² is +0.06, with z along the axis of Vzz; Mn2's d orbitals hold 4.99 electrons, and dxy + dx²−y² − (dxz + dyz)/2 − dz² is −0.03, with z along the axis of Vzz; Mn3's d orbitals hold 4.99 electrons, and dxy + dx²−y² − (dxz + dyz)/2 − dz² is +0.06, with z along the axis of Vzz. These counts move charge from anions to cations, so they compare only between sites with like neighbours, and to about 0.03 electron. A positive imbalance makes Vzz more positive, but uneven p orbitals, which aren't counted, often outweigh it.", "At Sr1, Sr2, Sr3, Ca, Fe3, O1, O2, O3, O4, O5, O6, O7, O8, O9, O10, O11, O12, O13, O14, O15 and O16, a coarser mesh of k-points may change the gradient by up to a quarter, or by 0.04 × 10²¹ V/m² where it is small.", "Where the asymmetry is near 1, Vzz's sign and axis say little.", "The remaining notes are on the crystal's structure and ground state.", "The magnetic order is undecided, since the lowest states are too close to rank with confidence.", "The electrons with a U may settle in several states, and this is the lowest that a search found in this cell.", "The crystal comes out as a metal with its U, which suits insulators: a U favours moments, and an order of charges or orbitals that would open a gap can be missed."]}, "run_times": {"this_property": ["r²SCAN+U single point with electric field gradients, 2 runs (40 atoms, spin-polarised): 3.5 min (128 k-points) and 6.1 min (240 k-points) on 16 vCPUs (AMD EPYC).", "r²SCAN+U single point (40 atoms, 200 k-points, spin-polarised): 6.3 min on 16 vCPUs (AMD EPYC).", "Together these used 4.3 vCPU-hours."]}}